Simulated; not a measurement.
{"formula": "AlC3NH8Cl2", "space_group": "P-1", "property": "Bader charges", "method": {"name": "r²SCAN+rVV10, with Bader's analysis of the density", "program": "our DFT code", "known_error": "In our tests on over 100 crystals, our DFT code's and VASP's mean charges of an element differed by 0.01 e in the median, and by about 0.3 e at most, in perchlorates, where our DFT code's match a calculation with all the electrons."}, "notes": ["Sites are numbered by element in the order of the structure's list, and are given only where an element's atoms differ by 0.05 e or more.", "A Bader charge is not an oxidation state: in a salt it's usually smaller, and in an alloy it also counts how the atoms share the space.", "Our own script averages the atoms' charges, and gives any maximum of the density on a bond between two like atoms of a non-metal or metalloid to those atoms.", "The remaining notes are on the crystal's structure and ground state.", "In a crystal of molecules, the gap in r²SCAN+rVV10 was typically 35 to 45% narrower than by G₀W₀ in our tests."], "values": {"mean_charges_e": {"N": -1.62, "H": 0.03, "Al": 2.46, "C": 0.18, "Cl": -0.82}, "charges_of_unlike_sites_e": {"C1": 0.27, "C2": 0.29, "C3": -0.02}, "mean_basin_volumes_Å3": {"N": 12.7, "H": 6.7, "Al": 4.4, "C": 8.9, "Cl": 34.3}}, "structure": {"cell": {"a": 6.694, "b": 7.254, "c": 8.063, "alpha": 91.13, "beta": 112.58, "gamma": 110.58}, "sites": [["N", "2i", 0.1292, 0.143, 0.1555], ["H", "2i", 0.1501, 0.9028, 0.7635], ["H", "2i", 0.0615, 0.3461, 0.2993], ["H", "2i", 0.1266, 0.1569, 0.42], ["H", "2i", 0.2758, 0.629, 0.5711], ["H", "2i", 0.3851, 0.4351, 0.2052], ["H", "2i", 0.4403, 0.2464, 0.114], ["H", "2i", 0.4625, 0.8754, 0.5836], ["H", "2i", 0.4944, 0.6705, 0.4897], ["Al", "2i", 0.066, 0.863, 0.0967], ["C", "2i", 0.0369, 0.1884, 0.2859], ["C", "2i", 0.3806, 0.2834, 0.2137], ["C", "2i", 0.4559, 0.7239, 0.5966], ["Cl", "2i", 0.1198, 0.3152, 0.7639], ["Cl", "2i", 0.3631, 0.8033, 0.1214]], "relaxed_in": "r²SCAN+rVV10", "starting_structure": "a calculated one from the Materials Project"}, "ground_state": {"method": "r²SCAN+rVV10", "program": "our DFT code", "energy_above_hull_meV_per_atom": 99, "magnetic_order": "none"}, "run_times": {"this_property": ["Our DFT code, r²SCAN+rVV10 single point with Bader charges (30 atoms, 120 k-points): 17 s on 16 vCPUs (AMD EPYC)."]}}